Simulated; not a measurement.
{"formula": "CoP3", "space_group": "Im-3", "property": "the elastic constants, and the bulk, shear and Young's moduli", "method": {"name": "small strains, starting from the crystal as relaxed in r²SCAN+D3", "program": "our DFT code", "run_in": "r²SCAN+D3", "as_run": ["Our DFT code strained the relaxed crystal, in r²SCAN+D3."], "in_general": "The cell is strained slightly along each independent direction, its atoms are relaxed, and the elastic constants are read from the stresses, in the ground state's own method and magnetic order. The moduli are Hill's means for a dense polycrystal at 0 K. They say how a perfect crystal gives at first, and nothing of when it yields or breaks. Our DFT code, VASP or ABINIT gives the forces and stresses, and our own scripts fit the constants to them. Outside our DFT code they also relax the atoms, and they correct VASP's stress for its cutoff."}, "notes": ["Our DFT code strained the relaxed crystal, in r²SCAN+D3."], "structure": {"cell": {"a": 7.651}, "sites": [["Co", "8c", 0.25, 0.25, 0.25], ["P", "24g", 0, 0.1457, 0.3477]], "relaxed_in": "r²SCAN+D3", "starting_structure": "a measured one from the Crystallography Open Database"}, "values": {"bulk_modulus_in_GPa": 164, "shear_modulus_in_GPa": 134, "Young's_modulus_in_GPa": 316}, "notes_on_the_results": {"notes": ["Elastic constants in GPa (atoms relaxed under strains of about 2%): C₁₁ = 355, C₁₂ = 68.5, C₄₄ = 128.", "A polycrystal, by Hill's mean: bulk modulus 164 GPa, shear modulus 134 GPa, Young's modulus 316 GPa, Poisson's ratio 0.18."]}, "run_times": {"this_calculation": ["Our DFT code, r²SCAN+D3 relaxation in a fixed cell for the elastic constants, 2 runs (16 atoms, 10×10×10 k-mesh, 5 steps): 2.2 to 3.6 min each on 16 vCPUs (Intel Xeon)."]}}